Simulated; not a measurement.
{"material": "amorphous Ge₂₉Te₃₁S₂₄Se₁₆", "family": "selector and phase-change alloys", "design": {"base": "Te", "second": "Se", "second_percent": 16, "third": "S", "third_percent": 24, "fourth": "Ge", "fourth_percent": 29}, "nominal_atomic_percent": {"Ge": 29.0, "S": 24.0, "Se": 16.0, "Te": 31.0}, "method": "One cell of this glass, which learned potentials quenched from the melt and DFT then relaxed. One cell's values scatter about the glass's. The melts were cooled under a load, which was chosen to bring six trial glasses near their measured densities. So fast a quench leaves more disorder than a real glass has, and the composition may really crystallise or unmix. VASP then calculated the cells in r²SCAN+rVV10 at one k-point, without spin. A cell counts as relaxed if no force is over 0.15 eV/Å. A learned potential proposes how the ions follow a strain or a field, and directions in which it slides are pinned. That can leave one cell's modulus a fifth too high. The moduli are Voigt's averages, an upper bound. Neighbours are counted within 0.4 Å of the sum of their covalent radii but not across four-membered rings, and their means are over the atoms. The mean bond length averages each kind of bond's median. The formation energy is from the elements' crystals and molecules, whose runs had their own cutoff and k-meshes, with no correction. The electrons' responses are plain r²SCAN's. The spectrum is of independent electrons on a finer mesh, with the empty bands raised by HSE06's shift. Tauc's line is fitted where α is 100,000 to 400,000 per cm. The index is at 1550 nm, from that spectrum alone. The index leaves out the defects' absorption, below the Tauc gap or under 0.25 eV in r²SCAN. A nearly gapless cell's index can be a fifth from the others'.", "check_against_measurements": {"summary": "Against measurements on chalcogenide films and glasses, this method's mean error, and its root-mean-square error in a change, were: density 3% low and 4% (32 cases, and 1 with no value); Young's modulus 14% low and 20% (32 cases); index 7% high and 11% (18 cases); dielectric constant κ 4% high and 24% (8 cases, and 2 with no value); Tauc gap 22% low and 29% (27 cases). Over amorphous materials of all sorts, they were 1% high and 2% for 50 bond lengths, and 1% high and 13% for 53 coordination numbers. Between like materials the Tauc gap did no better than predicting no change. There were too few cases to judge dielectric constant κ. No formation energy or thermal conductivity was compared.", "properties": {"density": {"bar": "met", "least_change_taken_as_resolved": "10%"}, "Young's modulus": {"bar": "missed, with an error in a change of 20%, against a bar of 13% and 44% for predicting no change", "least_change_taken_as_resolved": "22%"}, "refractive index": {"bar": "missed, with an error in a change of 11%, against a bar of 3.5% and 22% for predicting no change", "least_change_taken_as_resolved": "13%"}, "mean bond length": {"bar": "missed, with an error in a change of 2.7% among films, against a bar of 2% and 22% for predicting no change", "least_change_taken_as_resolved": "4%"}, "mean coordination number": {"bar": "missed, with an error in a change of 13% (15% among films), against a bar of 10% and 69% for predicting no change", "least_change_taken_as_resolved": "17%"}}, "failed": {"Tauc gap, between like materials": "an error in a change of 29%, against a bar of 9% and 24% for predicting no change"}}, "atoms_in_the_cell": {"Ge": 29, "S": 24, "Se": 16, "Te": 31}, "density_g_per_cm3": 4.281, "youngs_modulus_gpa": 16.349, "mean_coordination": 2.58, "mean_bond_length_angstrom": 2.436, "formation_energy_ev_per_atom": -0.129, "static_dielectric_constant": 13.604, "refractive_index": 2.985, "tauc_gap_ev": 0.954, "bulk_modulus_gpa": 11.535, "shear_modulus_gpa": 6.469, "electronic_dielectric_constant": 8.742, "hse06_gap_between_levels_at_gamma_ev": 0.601, "failures": [], "structure_from_the_learned_potential": {"cubic_cell_side_angstrom": 14.564, "positions_angstrom": {"Ge": [[10.953, 12.463, 8.809], [10.881, 2.459, 14.178], [9.417, 6.145, 8.997], [6.468, 3.346, 4.858], [4.967, 7.15, 13.864], [9.449, 3.457, 6.812], [8.16, 6.515, 5.556], [3.52, 14.496, 1.425], [7.506, 13.457, 8.452], [11.925, 8.15, 0.1], [12.588, 4.211, 7.836], [2.361, 2.164, 6.381], [13.115, 4.918, 14.224], [0.86, 4.784, 8.228], [0.902, 10.519, 10.103], [3.999, 10.25, 10.663], [2.787, 5.413, 11.077], [6.466, 0.561, 11.353], [10.165, 5.703, 12.672], [4.507, 0.395, 8.532], [13.441, 10.805, 13.36], [0.648, 1.469, 3.544], [11.244, 10.482, 6.052], [5.806, 10.045, 13.43], [8.169, 12.199, 11.959], [4.84, 3.298, 10.296], [1.331, 9.375, 6.683], [3.599, 3.271, 2.657], [6.364, 5.578, 2.23]], "S": [[7.313, 3.642, 2.822], [1.175, 6.354, 9.801], [11.391, 2.441, 7.186], [4.399, 11.537, 12.718], [2.676, 3.165, 10.831], [11.673, 3.961, 1.043], [10.766, 10.303, 8.256], [7.291, 13.989, 13.048], [12.329, 5.523, 12.209], [12.376, 8.997, 12.63], [5.678, 8.263, 12.049], [0.242, 1.838, 5.705], [6.09, 2.634, 12.022], [2.421, 0.432, 7.751], [8.024, 0.598, 9.782], [14.146, 3.173, 9.086], [1.398, 3.445, 2.748], [5.449, 2.387, 8.367], [5.684, 13.683, 7.149], [2.509, 11.84, 9.319], [5.108, 8.907, 0.71], [8.568, 4.103, 8.765], [4.148, 5.416, 2.791], [7.977, 10.64, 13.574]], "Se": [[13.77, 6.829, 0.875], [4.386, 14.165, 10.724], [1.976, 9.028, 11.514], [9.234, 3.525, 12.81], [8.864, 6.995, 11.124], [6.563, 5.468, 14.423], [8.004, 1.824, 5.866], [4.404, 1.997, 4.655], [9.823, 7.065, 0.04], [0.771, 10.005, 14.559], [11.747, 6.138, 8.944], [4.468, 2.06, 0.851], [8.485, 7.838, 7.52], [2.88, 4.338, 7.077], [14.053, 5.401, 6.404], [10.043, 5.116, 5.247]], "Te": [[0.325, 9.077, 4.297], [4.684, 8.238, 5.138], [14.204, 12.371, 11.451], [7.121, 11.266, 9.778], [8.749, 10.35, 5.133], [13.971, 9.326, 8.352], [0.977, 11.927, 1.616], [1.571, 13.986, 14.398], [5.181, 5.817, 10.137], [3.205, 7.751, 7.445], [0.279, 3.082, 13.601], [7.658, 7.688, 3.269], [2.737, 11.54, 6.529], [13.335, 13.248, 8.115], [2.58, 6.094, 13.595], [3.327, 10.384, 3.976], [11.732, 10.01, 1.967], [6.001, 5.358, 6.349], [12.805, 1.501, 12.635], [12.716, 12.617, 5.515], [13.256, 0.41, 2.252], [10.883, 1.31, 3.425], [9.571, 13.687, 6.971], [12.311, 8.28, 5.155], [8.9, 11.862, 2.857], [9.496, 0.802, 1.119], [10.704, 12.645, 11.426], [6.885, 13.702, 3.419], [11.712, 12.152, 0.187], [2.424, 14.141, 3.776], [5.343, 12.684, 1.344]]}}, "structure_relaxed_by_dft": {"cubic_cell_side_angstrom": 14.644, "positions_angstrom": {"Ge": [[10.888, 12.511, 8.889], [10.99, 2.522, 14.249], [9.466, 6.143, 9.037], [6.751, 3.359, 4.634], [5.031, 7.168, 13.893], [9.515, 3.49, 6.845], [8.212, 6.555, 5.594], [3.571, 0.014, 1.591], [7.423, 13.565, 8.496], [12.063, 8.206, 0.111], [12.674, 4.214, 7.895], [2.101, 1.794, 6.353], [13.227, 4.991, 14.346], [0.944, 4.699, 8.126], [0.813, 10.592, 10.195], [3.917, 10.178, 10.699], [2.808, 5.46, 11.038], [6.45, 0.595, 11.437], [10.304, 5.762, 12.712], [4.363, 0.437, 8.639], [13.599, 10.899, 13.508], [0.541, 1.647, 3.576], [11.292, 10.51, 6.137], [5.771, 10.072, 13.456], [8.102, 12.278, 12.016], [4.88, 3.326, 10.335], [1.384, 9.399, 6.737], [3.725, 3.323, 2.718], [6.513, 5.66, 2.171]], "S": [[7.634, 3.773, 2.641], [1.214, 6.328, 9.697], [11.435, 2.46, 7.273], [4.339, 11.524, 12.716], [2.705, 3.209, 10.848], [11.749, 4.017, 1.058], [10.769, 10.33, 8.335], [7.222, 14.06, 13.137], [12.489, 5.585, 12.304], [12.563, 9.07, 12.744], [5.749, 8.27, 12.081], [14.561, 1.707, 5.734], [6.14, 2.695, 12.078], [2.185, 0.429, 8.133], [7.999, 0.596, 9.844], [14.265, 3.152, 9.075], [1.515, 3.613, 2.99], [5.425, 2.364, 8.413], [5.569, 13.847, 7.21], [2.52, 11.824, 9.457], [5.101, 8.93, 0.669], [8.566, 4.119, 8.786], [4.288, 5.48, 2.712], [7.925, 10.716, 13.638]], "Se": [[13.87, 6.878, 0.968], [4.346, 14.311, 10.852], [1.814, 9.011, 11.587], [9.35, 3.594, 12.86], [8.981, 7.038, 11.171], [6.685, 5.545, 14.443], [8.17, 1.841, 5.788], [4.771, 2.06, 4.511], [9.953, 7.129, 0.003], [0.96, 10.215, 0.002], [11.8, 6.102, 9.054], [4.342, 2.118, 0.782], [8.491, 7.851, 7.585], [2.808, 4.093, 6.799], [14.091, 5.434, 6.433], [10.13, 5.184, 5.32]], "Te": [[0.426, 9.238, 4.319], [4.761, 8.133, 5.107], [14.217, 12.48, 11.541], [6.98, 11.386, 9.837], [8.8, 10.35, 5.192], [14.042, 9.429, 8.344], [0.855, 11.996, 1.791], [1.532, 14.12, 0.118], [5.217, 5.84, 10.098], [3.141, 7.506, 7.292], [0.35, 3.187, 13.761], [7.766, 7.784, 3.302], [3.001, 11.438, 6.699], [13.271, 13.346, 8.227], [2.627, 6.119, 13.57], [3.426, 10.352, 4.066], [11.898, 10.039, 2.014], [6.099, 5.252, 6.226], [12.947, 1.673, 12.68], [12.597, 12.772, 5.617], [13.381, 0.44, 2.164], [10.989, 1.255, 3.394], [9.496, 13.717, 6.987], [12.425, 8.392, 5.151], [8.962, 11.863, 2.897], [9.6, 0.823, 1.063], [10.665, 12.636, 11.53], [7.081, 13.805, 3.479], [11.83, 12.222, 0.248], [2.392, 14.504, 4.007], [5.336, 12.786, 1.561]]}}, "run_times": ["melt and quench on a learned NEP in LAMMPS, and an anneal on PET-MAD-S 1.6, 6 runs (100 atoms): 1,011 to 1,355 s each on 4 vCPUs (AMD EPYC).", "r²SCAN+rVV10 relaxation in VASP, 6 runs (100 atoms): 578 to 1,935 s each on 16 vCPUs (AMD EPYC, Intel Xeon).", "r²SCAN response to a field in VASP, 4 runs (100 atoms): 1,697 to 4,434 s each on 16 vCPUs (AMD EPYC, Intel Xeon).", "r²SCAN+rVV10 force constants in VASP, 4 runs (100 atoms): 757 to 960 s each on 16 vCPUs (AMD EPYC).", "r²SCAN+rVV10 elastic constants in VASP, 6 runs (100 atoms): 907 to 1,813 s each on 16 vCPUs (AMD EPYC, Intel Xeon).", "HSE06 levels in VASP, 4 runs (100 atoms): 166 to 234 s each on 16 vCPUs (AMD EPYC).", "r²SCAN optical spectrum in VASP, 4 runs (100 atoms): 452 to 851 s each on 16 vCPUs (AMD EPYC, Intel Xeon)."]}